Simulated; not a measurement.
{"formula": "Nb3Be3Ga2", "space_group": "Cmcm", "property": "orbital make-up of the electronic states", "method": {"name": "r²SCAN, with Löwdin's projections of the states", "program": "our DFT code", "known_error": "In our tests on 61 crystals, our DFT code and VASP agreed within 0.05 eV on a centre and 1 point on a share nine times in ten, but another choice of orbitals often changes a share by 10 to 60% of itself, and typically moves a centre by 0.1 eV, or by 0.3 for an early metal's d and 0.7 for a metal's p."}, "notes": ["Our DFT code projects the states on free atoms' orbitals, made orthogonal by Löwdin's method, and our own script averages over energy, so counts and shares are approximate.", "A shell's centre is the mean energy of the middle 80% of its filled states, over all its element's atoms, and its marks are the means around their 10% and 90% points. Its count includes its share of the bonds, so a formally empty shell has one too.", "Energies are from the Fermi level, and states are counted down to −17 eV. A shell may have gaps between its marks, so its centre is a mean and needn't be a level. Weight in a distant band can pull a mark far out, and the centre too.", "Densities of states are of both spins, and are converged to about 5%, except beside narrow peaks and in dips. Those at the Fermi level are averaged over about 0.1 eV, so beside a steep edge they take in its tail.", "The rest of the states lies in shells that aren't named, such as most elements' outer s, or in no orbital, as between the atoms. Most metals' empty p shells aren't projected on, so their neighbours' counts and shares take in part of that weight."], "values": {"filled_shells": {"Nb 4d": {"electrons_per_atom": 4.2, "centre_eV": -1.93, "lower_mark_eV": -4.9, "upper_mark_eV": -0.5}, "Ga 4s": {"electrons_per_atom": 0.8, "centre_eV": -7.41, "lower_mark_eV": -9.6, "upper_mark_eV": -3.5}, "Ga 4p": {"electrons_per_atom": 2.1, "centre_eV": -3.28, "lower_mark_eV": -6.7, "upper_mark_eV": -1.1}}, "states_at_the_fermi_level_per_eV_per_atom": 0.28, "mean_states_per_eV_per_atom_in_ranges_from_the_fermi_level": {"−1.5 to 0 eV": 0.64, "−0.3 to 0 eV": 0.31, "0 to 0.3 eV": 0.27, "0 to 1.5 eV": 0.29}, "shares_at_the_fermi_level_percent": {"Nb 4d": 78, "Ga 4p": 6, "the rest": 15}, "states_at_the_fermi_level_per_eV_per_atom_of_its_element": {"Nb 4d": 0.59, "Ga 4s": 0.004, "Ga 4p": 0.068}}, "structure": {"cell": {"a": 3.565, "b": 9.616, "c": 12.512}, "sites": [["Nb", "4c", 0, 0.1257, 0.25], ["Nb", "8f", 0, 0.4369, 0.1175], ["Be", "4c", 0, 0.8517, 0.25], ["Be", "8f", 0, 0.0964, 0.0371], ["Ga", "8f", 0, 0.2804, 0.597]], "relaxed_in": "r²SCAN", "starting_structure": "a calculated one from the Alexandria database"}, "ground_state": {"method": "r²SCAN", "program": "our DFT code", "energy_above_hull_meV_per_atom": 18, "magnetic_order": "none"}, "notes_on_the_results": {"notes": ["Within 1.5 eV of the Fermi level the density of states, per eV and atom and averaged over about 0.1 eV, is highest (1.05) at −1.10 eV. It stays above half of that from −2.53 to −0.73 eV, which reaches beyond those 1.5 eV. Within 1.5 eV of the Fermi level it is lowest (0.20) at +0.40 eV."]}, "run_times": {"this_property": ["Our DFT code, r²SCAN single point with density of states (16 atoms, 363 k-points, 2,400-point k-mesh for the density of states): 78 s on 16 vCPUs (Intel Xeon)."]}}